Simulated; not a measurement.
{"formula": "La2Co2O7", "space_group": "I-4", "property": "band gap and magnetic moments under pressure", "method": {"name": "r²SCAN+U (U = 2.3 eV on Co), from cells of slightly less and more volume with the shape and atoms relaxed, at 0 K", "program": "dft", "known_error": "In our tests of r²SCAN on nine mostly stiff crystals without moments, the gap's dE/d ln V was on average 1.0 eV from the measured one and its dE/dP 7 meV per GPa, though a soft crystal's error per GPa can be many times that, and those tests say nothing of a magnet's slopes."}, "notes": ["The remaining notes are on the crystal's structure and ground state.", "In our tests on oxides, the gap in r²SCAN with a U missed measured ones by 0.5 eV on average, and was about as often too wide as too narrow.", "r²SCAN+U can choose the wrong magnetic order, or give one to a crystal that really has none.", "With a U, an order of the d orbitals can distort a crystal far more than it really does."], "caution": "Some of these results are doubtful; see the notes after them.", "values": {"gap_slope_with_pressure_meV_per_GPa": null, "gap_slope_with_log_volume_eV": null, "least_direct_gap_slope_with_log_volume_eV": -0.26, "log_moment_slope_with_log_volume": 0.43, "hydrostatic_bulk_modulus_GPa": 130}, "structure": {"cell": {"a": 7.33, "c": 10.46}, "sites": [["La", "8g", 0.0158, 0.2491, 0.1258], ["Co", "8g", 0.0017, 0.2529, 0.6289], ["O", "2a", 0, 0, 0], ["O", "2c", 0, 0.5, 0.25], ["O", "4e", 0, 0, 0.2951], ["O", "4f", 0, 0.5, 0.5504], ["O", "8g", 0.1835, 0.2081, 0.5191], ["O", "8g", 0.1946, 0.7032, 0.7285]], "relaxed_in": "r²SCAN+U (U = 2.3 eV on Co)", "starting_structure": "a guess, made by putting other elements into a known structure and scaling its cell"}, "ground_state": {"method": "r²SCAN+U", "program": "dft", "energy_above_hull_meV_per_atom": 188, "band_gap_eV": 0.2, "magnetic_order": "antiferromagnetic"}, "notes_on_the_results": {"notes": ["With 1% less and more volume (steps of 0.01 in ln V), and the shape and atoms relaxed, in the same magnetic order, the pressure changes by +1.35 and −1.25 GPa, which is a bulk modulus of 130 GPa. Each 1% of volume changes a by 0.31% and c by 0.38%.", "The r²SCAN+U gap changes by −15 meV when squeezed and by −2 meV when stretched. Those make no single slope, as the top of the valence bands moves to another k-point when squeezed. The squeezed side alone gives a dE/d ln V of 1.49 eV and the stretched side −0.18, and neither counts as a result.", "The least direct gap changes by +3 meV when squeezed and by −2 meV when stretched, so its dE/d ln V is −0.26 eV and its dE/dP is 2.0 meV per GPa.", "The integral of the spin density's size, which is 0.57 μB per atom, changes by −0.45% when squeezed and by +0.41% when stretched, so d ln m/d ln V is 0.43.", "Its elastic constants didn't settle whether the structure is mechanically stable, and these results are for it with its symmetry kept.", "A slope of under 1 eV in the volume is within the method's error, so even its sign is unsure.", "The remaining notes are on the crystal's structure and ground state.", "The crystal's relaxation began in space group Fd-3m with 22 atoms in the primitive cell, and didn't keep that symmetry.", "Against the structure on which the magnetic orders were first compared, the lowest one's relaxation shifts atoms by up to 0.12 Å."]}, "run_times": {"this_property": ["r²SCAN+U relaxation in a fixed cell, 7 runs (44 atoms, 72 k-points, spin-polarised): from 65 s (1 step) to 7.3 min (7 steps) on 16 vCPUs, summing to 24 min.", "r²SCAN+U single point with band energies, 2 runs (44 atoms, 72 k-points, spin-polarised): 2.1 min (bands at 92 k-points) and 2.8 min (bands at 100 k-points) on 16 vCPUs (AMD EPYC).", "Together these used 7.8 vCPU-hours."]}}